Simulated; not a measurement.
{"series": "an impurity on one Si site of 4H-SiC (at atom Si28) in a stack of SiO₂ on the polar faces of 4H-SiC, by its element", "what_changes": "its element", "about": "These values are gathered from the members' own records, and the series may have further members that aren't given here. A pair of members is compared in the methods that have both. The methods disagree on it if two put it in opposite orders, each by more than any stated margin, and it's otherwise too close to tell if one is within that margin. Signs are counted likewise. A percentage is null where the mean size is within the margin. Agreement between methods doesn't show that they're right.", "quantities": [{"quantity": "the level +1/0, in eV over the valence edge of 4H-SiC", "methods_and_checks": ["Plane-wave PAW DFT, with waves that fade out about a cutoff of 510 eV and end at 561, the one k-point (¼, ¼, ¼) and 0.01 eV of Gaussian smearing. The meta-GGA r²SCAN and the screened hybrid HSE06 each relaxed all the atoms, at a fixed lattice. Each cell is a periodic stack of 200 to 350 atoms or so, and a charge's images are corrected for in a model of layered dielectrics. Each charge has the lowest form that a search found near that site with the charge kept at the defect. Where a level lies outside the stack's gap, one of its charges is only metastable, and may lie several eV over a form that gives its carrier to the bands. A layer's band edges are calculated apart, in the same functional on a k-mesh, and lined up by the potential at its inner atoms. They are the bulk material's, and lack a thin layer's confinement, though a monolayer's are those of the lone sheet. A crystal's have r²SCAN's shift from spin–orbit coupling, which nothing else has, and a glass's lie in the tails of its bands. Against 10 measured levels of dangling bonds at Si and SiC under SiO₂, HSE06 was 0.58 eV off on average (28% of the gap). That failed our check, as it did no better between like cases than predicting no change. On Si its +1/0 levels were on average 0.31 eV too low (28%), and its 0/−1 levels 0.13 eV too high (12%). On SiC those of a C adatom over a second-layer C, which may not be the measured centre, were 2.01 eV too high (62%). On the hollow site, which was tried afterwards, its +1/0 level was 0.43 eV too low (13%), and its 0/−1 level 0.92 eV too high (28%). Against 46 measured levels of main-group defects in bulk crystals, placed in the middle of such stacks' channels, HSE06 gave a value for 43, and was 0.13 eV off on average (7% of the gap). That missed our marks, but beat predicting no change between like cases. Against 24 measured levels of transition metals placed likewise, HSE06 was 0.18 eV off on average (13% of the gap). That passed our check. Against 9 measured levels in insulators, which are less surely assigned, HSE06 gave a value for 7, and was 0.54 eV off on average (8% of the insulator's calculated gap), mostly too low. That missed our marks, but beat predicting no change between like cases. Against 36 measured valence offsets at insulators, HSE06 was 0.73 eV off on average (36% of their size), mostly too low. That missed our marks, but beat predicting no change between like cases. HSE06's isotropic hyperfine couplings were a median of 22% from 9 measured ones. That missed our marks, but beat predicting no change between like cases."], "members": [{"member": "Al in place of Si, 1.4 Å into the 4H-SiC from interface 2, the C face, (000-1), of 4H-SiC under SiO₂ (at Si28, which was bonded to four C)", "note": "In HSE06 these atoms have left their sites in the clean stack, by up to 1.5 Å: in charge +1, O271. The energies and levels of such a charge include that rearrangement.", "HSE06": -0.88, "HISS": -0.68, "TASK": -1.38, "r²SCAN": -1.3}, {"member": "B in place of Si, 1.5 Å into the 4H-SiC from interface 2, the C face, (000-1), of 4H-SiC under SiO₂ (at Si28, which was bonded to four C)", "HSE06": 0.71, "HISS": 0.85, "TASK": 0.44, "r²SCAN": 0.34}, {"member": "La in place of Si, 0.9 Å into the 4H-SiC from interface 2, the C face, (000-1), of 4H-SiC under SiO₂ (at Si28, which was bonded to four C)", "note": "In HSE06 these atoms have left their sites in the clean stack, by up to 4.3 Å: in charge +1, 0 and −1, C14; in charge −2, O271; in charge −3, La283 and O271. The energies and levels of such a charge include that rearrangement. A cell of twice the area moves HSE06's energy of charge −2 by -0.53 eV and −3 by -0.52 eV, so the values aren't converged to better than that. In a cell of twice the area, charge −3 relaxed to other bonds, which is part of its change there.", "HSE06": 0.8, "HISS": 0.9, "TASK": 0.65, "r²SCAN": 0.55}, {"member": "N in place of Si, 0.6 Å into the 4H-SiC from interface 2, the C face, (000-1), of 4H-SiC under SiO₂ (at Si28, which was bonded to four C)", "note": "In HSE06 these atoms have left their sites in the clean stack, by up to 2.4 Å: in charge +3 and +2, C14; in charge +1 and 0, N283 and C15; in charge −1, −2 and −3, N283 and C14. The energies and levels of such a charge include that rearrangement.", "HSE06": 1.86, "HISS": 2.02, "TASK": 1.68, "r²SCAN": 1.47}, {"member": "Sb in place of Si, 1.3 Å into the 4H-SiC from interface 2, the C face, (000-1), of 4H-SiC under SiO₂ (at Si28, which was bonded to four C)", "note": "In HSE06 these two charges are never the lowest together. In HSE06 these atoms have left their sites in the clean stack, by up to 1.6 Å: in charge −1, O271. The energies and levels of such a charge include that rearrangement. A cell of twice the area moves HSE06's energy of charge −1 by +0.21 eV, so the values aren't converged to better than that.", "HSE06": 3.73, "HISS": 4.13, "TASK": 3.21, "r²SCAN": 3.06}, {"member": "Ti in place of Si, 1.3 Å into the 4H-SiC from interface 2, the C face, (000-1), of 4H-SiC under SiO₂ (at Si28, which was bonded to four C)", "note": "In HSE06 these atoms have left their sites in the clean stack, by up to 2.1 Å: in charge +2, C14; in charge −2 and −3, O271. The energies and levels of such a charge include that rearrangement. In charge −2 the atoms ended in different forms in HSE06 and r²SCAN, so part of their difference is one of structure. A cell of twice the area moves HSE06's energy of charge −3 by -0.17 eV, so the values aren't converged to better than that.", "HSE06": 0.16, "HISS": 0.32, "TASK": -0.09, "r²SCAN": -0.1}, {"member": "V in place of Si, 1.3 Å into the 4H-SiC from interface 2, the C face, (000-1), of 4H-SiC under SiO₂ (at Si28, which was bonded to four C)", "note": "In HSE06 these atoms have left their sites in the clean stack, by up to 1.7 Å: in charge −2 and −3, O271. The energies and levels of such a charge include that rearrangement. A cell of twice the area moves HSE06's energy of charge −2 by +0.23 eV and −3 by +0.20 eV, so the values aren't converged to better than that.", "HSE06": 0.93, "HISS": 0.88, "TASK": 0.99, "r²SCAN": 0.86}], "agreement": {"margin": 0.05, "HISS against HSE06": {"on_each_member's_sign": {"agree": 7, "disagree": 0}, "on_each_pair's_order": {"agree": 18, "disagree": 0, "too_close_to_tell": 3}, "mean_difference": 0.159, "mean_absolute_difference_as_percent_of_the_mean_size": 13.3, "mean_absolute_difference_in_changes_between_members_as_percent_of_their_mean_size": 9.0}, "TASK against HSE06": {"on_each_member's_sign": {"agree": 6, "disagree": 1}, "on_each_pair's_order": {"agree": 21, "disagree": 0}, "mean_difference": -0.259, "mean_absolute_difference_as_percent_of_the_mean_size": 21.3, "mean_absolute_difference_in_changes_between_members_as_percent_of_their_mean_size": 14.5}, "r²SCAN against HSE06": {"on_each_member's_sign": {"agree": 6, "disagree": 1}, "on_each_pair's_order": {"agree": 21, "disagree": 0}, "mean_difference": -0.347, "mean_absolute_difference_as_percent_of_the_mean_size": 26.8, "mean_absolute_difference_in_changes_between_members_as_percent_of_their_mean_size": 13.0}}}, {"quantity": "the level 0/−1, in eV over the valence edge of 4H-SiC", "methods_and_checks": ["Plane-wave PAW DFT, with waves that fade out about a cutoff of 510 eV and end at 561, the one k-point (¼, ¼, ¼) and 0.01 eV of Gaussian smearing. The meta-GGA r²SCAN and the screened hybrid HSE06 each relaxed all the atoms, at a fixed lattice. Each cell is a periodic stack of 200 to 350 atoms or so, and a charge's images are corrected for in a model of layered dielectrics. Each charge has the lowest form that a search found near that site with the charge kept at the defect. Where a level lies outside the stack's gap, one of its charges is only metastable, and may lie several eV over a form that gives its carrier to the bands. A layer's band edges are calculated apart, in the same functional on a k-mesh, and lined up by the potential at its inner atoms. They are the bulk material's, and lack a thin layer's confinement, though a monolayer's are those of the lone sheet. A crystal's have r²SCAN's shift from spin–orbit coupling, which nothing else has, and a glass's lie in the tails of its bands. Against 10 measured levels of dangling bonds at Si and SiC under SiO₂, HSE06 was 0.58 eV off on average (28% of the gap). That failed our check, as it did no better between like cases than predicting no change. On Si its +1/0 levels were on average 0.31 eV too low (28%), and its 0/−1 levels 0.13 eV too high (12%). On SiC those of a C adatom over a second-layer C, which may not be the measured centre, were 2.01 eV too high (62%). On the hollow site, which was tried afterwards, its +1/0 level was 0.43 eV too low (13%), and its 0/−1 level 0.92 eV too high (28%). Against 46 measured levels of main-group defects in bulk crystals, placed in the middle of such stacks' channels, HSE06 gave a value for 43, and was 0.13 eV off on average (7% of the gap). That missed our marks, but beat predicting no change between like cases. Against 24 measured levels of transition metals placed likewise, HSE06 was 0.18 eV off on average (13% of the gap). That passed our check. Against 9 measured levels in insulators, which are less surely assigned, HSE06 gave a value for 7, and was 0.54 eV off on average (8% of the insulator's calculated gap), mostly too low. That missed our marks, but beat predicting no change between like cases. Against 36 measured valence offsets at insulators, HSE06 was 0.73 eV off on average (36% of their size), mostly too low. That missed our marks, but beat predicting no change between like cases. HSE06's isotropic hyperfine couplings were a median of 22% from 9 measured ones. That missed our marks, but beat predicting no change between like cases."], "members": [{"member": "Al in place of Si, 1.4 Å into the 4H-SiC from interface 2, the C face, (000-1), of 4H-SiC under SiO₂ (at Si28, which was bonded to four C)", "note": "In HSE06 these atoms have left their sites in the clean stack, by up to 1.5 Å: in charge +1, O271. The energies and levels of such a charge include that rearrangement.", "HSE06": 0.9, "HISS": 1.1, "TASK": 0.68, "r²SCAN": 0.61}, {"member": "B in place of Si, 1.5 Å into the 4H-SiC from interface 2, the C face, (000-1), of 4H-SiC under SiO₂ (at Si28, which was bonded to four C)", "HSE06": 0.97, "HISS": 1.36, "r²SCAN": 0.64}, {"member": "La in place of Si, 0.9 Å into the 4H-SiC from interface 2, the C face, (000-1), of 4H-SiC under SiO₂ (at Si28, which was bonded to four C)", "note": "In HSE06 these atoms have left their sites in the clean stack, by up to 4.3 Å: in charge +1, 0 and −1, C14; in charge −2, O271; in charge −3, La283 and O271. The energies and levels of such a charge include that rearrangement. A cell of twice the area moves HSE06's energy of charge −2 by -0.53 eV and −3 by -0.52 eV, so the values aren't converged to better than that. In a cell of twice the area, charge −3 relaxed to other bonds, which is part of its change there.", "HSE06": 1.9, "HISS": 2.23, "TASK": 1.68, "r²SCAN": 1.62}, {"member": "N in place of Si, 0.6 Å into the 4H-SiC from interface 2, the C face, (000-1), of 4H-SiC under SiO₂ (at Si28, which was bonded to four C)", "note": "In HSE06 these atoms have left their sites in the clean stack, by up to 2.4 Å: in charge +3 and +2, C14; in charge +1 and 0, N283 and C15; in charge −1, −2 and −3, N283 and C14. The energies and levels of such a charge include that rearrangement.", "HSE06": 2.55, "HISS": 3.08, "TASK": 2.15, "r²SCAN": 2.11}, {"member": "Sb in place of Si, 1.3 Å into the 4H-SiC from interface 2, the C face, (000-1), of 4H-SiC under SiO₂ (at Si28, which was bonded to four C)", "note": "In HSE06 these two charges are never the lowest together. In HSE06 these atoms have left their sites in the clean stack, by up to 1.6 Å: in charge −1, O271. The energies and levels of such a charge include that rearrangement. A cell of twice the area moves HSE06's energy of charge −1 by +0.21 eV, so the values aren't converged to better than that.", "HSE06": 0.85, "HISS": 1.22, "TASK": 0.59, "r²SCAN": 0.48}, {"member": "Ti in place of Si, 1.3 Å into the 4H-SiC from interface 2, the C face, (000-1), of 4H-SiC under SiO₂ (at Si28, which was bonded to four C)", "note": "In HSE06 these two charges are never the lowest together. In HSE06 these atoms have left their sites in the clean stack, by up to 2.1 Å: in charge +2, C14; in charge −2 and −3, O271. The energies and levels of such a charge include that rearrangement. In charge −2 the atoms ended in different forms in HSE06 and r²SCAN, so part of their difference is one of structure. A cell of twice the area moves HSE06's energy of charge −3 by -0.17 eV, so the values aren't converged to better than that.", "HSE06": 3.01, "HISS": 3.13, "TASK": 3.02, "r²SCAN": 2.73}, {"member": "V in place of Si, 1.3 Å into the 4H-SiC from interface 2, the C face, (000-1), of 4H-SiC under SiO₂ (at Si28, which was bonded to four C)", "note": "In HSE06 these atoms have left their sites in the clean stack, by up to 1.7 Å: in charge −2 and −3, O271. The energies and levels of such a charge include that rearrangement. A cell of twice the area moves HSE06's energy of charge −2 by +0.23 eV and −3 by +0.20 eV, so the values aren't converged to better than that.", "HSE06": 2.17, "HISS": 2.22, "TASK": 2.08, "r²SCAN": 1.97}]}, {"quantity": "the formation energy of charge +1, in eV, with atoms exchanged with their elements and the Fermi level at the valence edge of 4H-SiC", "methods_and_checks": ["Plane-wave PAW DFT, with waves that fade out about a cutoff of 510 eV and end at 561, the one k-point (¼, ¼, ¼) and 0.01 eV of Gaussian smearing. The meta-GGA r²SCAN and the screened hybrid HSE06 each relaxed all the atoms, at a fixed lattice. Each cell is a periodic stack of 200 to 350 atoms or so, and a charge's images are corrected for in a model of layered dielectrics. Each charge has the lowest form that a search found near that site with the charge kept at the defect. Where a level lies outside the stack's gap, one of its charges is only metastable, and may lie several eV over a form that gives its carrier to the bands. A layer's band edges are calculated apart, in the same functional on a k-mesh, and lined up by the potential at its inner atoms. They are the bulk material's, and lack a thin layer's confinement, though a monolayer's are those of the lone sheet. A crystal's have r²SCAN's shift from spin–orbit coupling, which nothing else has, and a glass's lie in the tails of its bands. Against 10 measured levels of dangling bonds at Si and SiC under SiO₂, HSE06 was 0.58 eV off on average (28% of the gap). That failed our check, as it did no better between like cases than predicting no change. On Si its +1/0 levels were on average 0.31 eV too low (28%), and its 0/−1 levels 0.13 eV too high (12%). On SiC those of a C adatom over a second-layer C, which may not be the measured centre, were 2.01 eV too high (62%). On the hollow site, which was tried afterwards, its +1/0 level was 0.43 eV too low (13%), and its 0/−1 level 0.92 eV too high (28%). Against 46 measured levels of main-group defects in bulk crystals, placed in the middle of such stacks' channels, HSE06 gave a value for 43, and was 0.13 eV off on average (7% of the gap). That missed our marks, but beat predicting no change between like cases. Against 24 measured levels of transition metals placed likewise, HSE06 was 0.18 eV off on average (13% of the gap). That passed our check. Against 9 measured levels in insulators, which are less surely assigned, HSE06 gave a value for 7, and was 0.54 eV off on average (8% of the insulator's calculated gap), mostly too low. That missed our marks, but beat predicting no change between like cases. Against 36 measured valence offsets at insulators, HSE06 was 0.73 eV off on average (36% of their size), mostly too low. That missed our marks, but beat predicting no change between like cases. HSE06's isotropic hyperfine couplings were a median of 22% from 9 measured ones. That missed our marks, but beat predicting no change between like cases."], "members": [{"member": "Al in place of Si, 1.4 Å into the 4H-SiC from interface 2, the C face, (000-1), of 4H-SiC under SiO₂ (at Si28, which was bonded to four C)", "note": "In HSE06 these atoms have left their sites in the clean stack, by up to 1.5 Å: in charge +1, O271. The energies and levels of such a charge include that rearrangement.", "HSE06": 2.65, "HISS": 2.52, "r²SCAN": 2.87}, {"member": "B in place of Si, 1.5 Å into the 4H-SiC from interface 2, the C face, (000-1), of 4H-SiC under SiO₂ (at Si28, which was bonded to four C)", "HSE06": 1.65, "HISS": 1.67, "r²SCAN": 1.88}, {"member": "La in place of Si, 0.9 Å into the 4H-SiC from interface 2, the C face, (000-1), of 4H-SiC under SiO₂ (at Si28, which was bonded to four C)", "note": "In HSE06 these atoms have left their sites in the clean stack, by up to 4.3 Å: in charge +1, 0 and −1, C14; in charge −2, O271; in charge −3, La283 and O271. The energies and levels of such a charge include that rearrangement. A cell of twice the area moves HSE06's energy of charge −2 by -0.53 eV and −3 by -0.52 eV, so the values aren't converged to better than that. In a cell of twice the area, charge −3 relaxed to other bonds, which is part of its change there.", "HSE06": 3.99, "HISS": 4.02, "r²SCAN": 4.02}, {"member": "N in place of Si, 0.6 Å into the 4H-SiC from interface 2, the C face, (000-1), of 4H-SiC under SiO₂ (at Si28, which was bonded to four C)", "note": "In HSE06 these atoms have left their sites in the clean stack, by up to 2.4 Å: in charge +3 and +2, C14; in charge +1 and 0, N283 and C15; in charge −1, −2 and −3, N283 and C14. The energies and levels of such a charge include that rearrangement."}, {"member": "P in place of Si, 1.4 Å into the 4H-SiC from interface 2, the C face, (000-1), of 4H-SiC under SiO₂ (at Si28, which was bonded to four C)", "HSE06": -0.83, "HISS": -1.1, "r²SCAN": -0.36}, {"member": "Sb in place of Si, 1.3 Å into the 4H-SiC from interface 2, the C face, (000-1), of 4H-SiC under SiO₂ (at Si28, which was bonded to four C)", "note": "In HSE06 these atoms have left their sites in the clean stack, by up to 1.6 Å: in charge −1, O271. The energies and levels of such a charge include that rearrangement. A cell of twice the area moves HSE06's energy of charge −1 by +0.21 eV, so the values aren't converged to better than that.", "HSE06": 1.97, "HISS": 1.67, "r²SCAN": 2.49}, {"member": "Ti in place of Si, 1.3 Å into the 4H-SiC from interface 2, the C face, (000-1), of 4H-SiC under SiO₂ (at Si28, which was bonded to four C)", "note": "In HSE06 these atoms have left their sites in the clean stack, by up to 2.1 Å: in charge +2, C14; in charge −2 and −3, O271. The energies and levels of such a charge include that rearrangement. In charge −2 the atoms ended in different forms in HSE06 and r²SCAN, so part of their difference is one of structure. A cell of twice the area moves HSE06's energy of charge −3 by -0.17 eV, so the values aren't converged to better than that.", "HSE06": 1.0, "HISS": 0.75, "r²SCAN": 1.25}, {"member": "V in place of Si, 1.3 Å into the 4H-SiC from interface 2, the C face, (000-1), of 4H-SiC under SiO₂ (at Si28, which was bonded to four C)", "note": "In HSE06 these atoms have left their sites in the clean stack, by up to 1.7 Å: in charge −2 and −3, O271. The energies and levels of such a charge include that rearrangement. A cell of twice the area moves HSE06's energy of charge −2 by +0.23 eV and −3 by +0.20 eV, so the values aren't converged to better than that.", "HISS": 0.58, "r²SCAN": 1.22}]}, {"quantity": "the formation energy of charge 0, in eV, with atoms exchanged with their elements", "methods_and_checks": ["Plane-wave PAW DFT, with waves that fade out about a cutoff of 510 eV and end at 561, the one k-point (¼, ¼, ¼) and 0.01 eV of Gaussian smearing. The meta-GGA r²SCAN and the screened hybrid HSE06 each relaxed all the atoms, at a fixed lattice. Each cell is a periodic stack of 200 to 350 atoms or so, and a charge's images are corrected for in a model of layered dielectrics. Each charge has the lowest form that a search found near that site with the charge kept at the defect. Where a level lies outside the stack's gap, one of its charges is only metastable, and may lie several eV over a form that gives its carrier to the bands. A layer's band edges are calculated apart, in the same functional on a k-mesh, and lined up by the potential at its inner atoms. They are the bulk material's, and lack a thin layer's confinement, though a monolayer's are those of the lone sheet. A crystal's have r²SCAN's shift from spin–orbit coupling, which nothing else has, and a glass's lie in the tails of its bands. Against 10 measured levels of dangling bonds at Si and SiC under SiO₂, HSE06 was 0.58 eV off on average (28% of the gap). That failed our check, as it did no better between like cases than predicting no change. On Si its +1/0 levels were on average 0.31 eV too low (28%), and its 0/−1 levels 0.13 eV too high (12%). On SiC those of a C adatom over a second-layer C, which may not be the measured centre, were 2.01 eV too high (62%). On the hollow site, which was tried afterwards, its +1/0 level was 0.43 eV too low (13%), and its 0/−1 level 0.92 eV too high (28%). Against 46 measured levels of main-group defects in bulk crystals, placed in the middle of such stacks' channels, HSE06 gave a value for 43, and was 0.13 eV off on average (7% of the gap). That missed our marks, but beat predicting no change between like cases. Against 24 measured levels of transition metals placed likewise, HSE06 was 0.18 eV off on average (13% of the gap). That passed our check. Against 9 measured levels in insulators, which are less surely assigned, HSE06 gave a value for 7, and was 0.54 eV off on average (8% of the insulator's calculated gap), mostly too low. That missed our marks, but beat predicting no change between like cases. Against 36 measured valence offsets at insulators, HSE06 was 0.73 eV off on average (36% of their size), mostly too low. That missed our marks, but beat predicting no change between like cases. HSE06's isotropic hyperfine couplings were a median of 22% from 9 measured ones. That missed our marks, but beat predicting no change between like cases."], "members": [{"member": "Al in place of Si, 1.4 Å into the 4H-SiC from interface 2, the C face, (000-1), of 4H-SiC under SiO₂ (at Si28, which was bonded to four C)", "note": "In HSE06 these atoms have left their sites in the clean stack, by up to 1.5 Å: in charge +1, O271. The energies and levels of such a charge include that rearrangement.", "HSE06": 1.77, "HISS": 1.84, "r²SCAN": 1.56}, {"member": "B in place of Si, 1.5 Å into the 4H-SiC from interface 2, the C face, (000-1), of 4H-SiC under SiO₂ (at Si28, which was bonded to four C)", "HSE06": 2.36, "HISS": 2.52, "r²SCAN": 2.22}, {"member": "Ge in place of Si, 1.4 Å into the 4H-SiC from interface 2, the C face, (000-1), of 4H-SiC under SiO₂ (at Si28, which was bonded to four C)", "HSE06": 1.34, "HISS": 1.36, "r²SCAN": 1.37}, {"member": "La in place of Si, 0.9 Å into the 4H-SiC from interface 2, the C face, (000-1), of 4H-SiC under SiO₂ (at Si28, which was bonded to four C)", "note": "In HSE06 these atoms have left their sites in the clean stack, by up to 4.3 Å: in charge +1, 0 and −1, C14; in charge −2, O271; in charge −3, La283 and O271. The energies and levels of such a charge include that rearrangement. A cell of twice the area moves HSE06's energy of charge −2 by -0.53 eV and −3 by -0.52 eV, so the values aren't converged to better than that. In a cell of twice the area, charge −3 relaxed to other bonds, which is part of its change there.", "HSE06": 4.79, "HISS": 4.93, "r²SCAN": 4.57}, {"member": "N in place of Si, 0.6 Å into the 4H-SiC from interface 2, the C face, (000-1), of 4H-SiC under SiO₂ (at Si28, which was bonded to four C)", "note": "In HSE06 these atoms have left their sites in the clean stack, by up to 2.4 Å: in charge +3 and +2, C14; in charge +1 and 0, N283 and C15; in charge −1, −2 and −3, N283 and C14. The energies and levels of such a charge include that rearrangement.", "HSE06": 2.59, "HISS": 2.7, "r²SCAN": 2.41}, {"member": "Sb in place of Si, 1.3 Å into the 4H-SiC from interface 2, the C face, (000-1), of 4H-SiC under SiO₂ (at Si28, which was bonded to four C)", "note": "In HSE06 these atoms have left their sites in the clean stack, by up to 1.6 Å: in charge −1, O271. The energies and levels of such a charge include that rearrangement. A cell of twice the area moves HSE06's energy of charge −1 by +0.21 eV, so the values aren't converged to better than that.", "HSE06": 5.7, "HISS": 5.79, "r²SCAN": 5.55}, {"member": "Ti in place of Si, 1.3 Å into the 4H-SiC from interface 2, the C face, (000-1), of 4H-SiC under SiO₂ (at Si28, which was bonded to four C)", "note": "In HSE06 these atoms have left their sites in the clean stack, by up to 2.1 Å: in charge +2, C14; in charge −2 and −3, O271. The energies and levels of such a charge include that rearrangement. In charge −2 the atoms ended in different forms in HSE06 and r²SCAN, so part of their difference is one of structure. A cell of twice the area moves HSE06's energy of charge −3 by -0.17 eV, so the values aren't converged to better than that.", "HSE06": 1.16, "HISS": 1.07, "r²SCAN": 1.14}, {"member": "V in place of Si, 1.3 Å into the 4H-SiC from interface 2, the C face, (000-1), of 4H-SiC under SiO₂ (at Si28, which was bonded to four C)", "note": "In HSE06 these atoms have left their sites in the clean stack, by up to 1.7 Å: in charge −2 and −3, O271. The energies and levels of such a charge include that rearrangement. A cell of twice the area moves HSE06's energy of charge −2 by +0.23 eV and −3 by +0.20 eV, so the values aren't converged to better than that.", "HSE06": 1.78, "HISS": 1.46, "r²SCAN": 2.07}], "agreement": {"margin": 0.05, "all methods": {"on_each_member's_sign": {"agree": 8, "disagree": 0}, "on_each_pair's_order": {"agree": 27, "disagree": 1}}, "HISS against HSE06": {"on_each_member's_sign": {"agree": 8, "disagree": 0}, "on_each_pair's_order": {"agree": 27, "disagree": 0, "too_close_to_tell": 1}, "mean_difference": 0.0225, "mean_absolute_difference_as_percent_of_the_mean_size": 4.7, "mean_absolute_difference_in_changes_between_members_as_percent_of_their_mean_size": 9.2}, "r²SCAN against HSE06": {"on_each_member's_sign": {"agree": 8, "disagree": 0}, "on_each_pair's_order": {"agree": 27, "disagree": 0, "too_close_to_tell": 1}, "mean_difference": -0.075, "mean_absolute_difference_as_percent_of_the_mean_size": 5.8, "mean_absolute_difference_in_changes_between_members_as_percent_of_their_mean_size": 10.1}}}, {"quantity": "the formation energy of charge −1, in eV, with atoms exchanged with their elements and the Fermi level at the valence edge of 4H-SiC", "methods_and_checks": ["Plane-wave PAW DFT, with waves that fade out about a cutoff of 510 eV and end at 561, the one k-point (¼, ¼, ¼) and 0.01 eV of Gaussian smearing. The meta-GGA r²SCAN and the screened hybrid HSE06 each relaxed all the atoms, at a fixed lattice. Each cell is a periodic stack of 200 to 350 atoms or so, and a charge's images are corrected for in a model of layered dielectrics. Each charge has the lowest form that a search found near that site with the charge kept at the defect. Where a level lies outside the stack's gap, one of its charges is only metastable, and may lie several eV over a form that gives its carrier to the bands. A layer's band edges are calculated apart, in the same functional on a k-mesh, and lined up by the potential at its inner atoms. They are the bulk material's, and lack a thin layer's confinement, though a monolayer's are those of the lone sheet. A crystal's have r²SCAN's shift from spin–orbit coupling, which nothing else has, and a glass's lie in the tails of its bands. Against 10 measured levels of dangling bonds at Si and SiC under SiO₂, HSE06 was 0.58 eV off on average (28% of the gap). That failed our check, as it did no better between like cases than predicting no change. On Si its +1/0 levels were on average 0.31 eV too low (28%), and its 0/−1 levels 0.13 eV too high (12%). On SiC those of a C adatom over a second-layer C, which may not be the measured centre, were 2.01 eV too high (62%). On the hollow site, which was tried afterwards, its +1/0 level was 0.43 eV too low (13%), and its 0/−1 level 0.92 eV too high (28%). Against 46 measured levels of main-group defects in bulk crystals, placed in the middle of such stacks' channels, HSE06 gave a value for 43, and was 0.13 eV off on average (7% of the gap). That missed our marks, but beat predicting no change between like cases. Against 24 measured levels of transition metals placed likewise, HSE06 was 0.18 eV off on average (13% of the gap). That passed our check. Against 9 measured levels in insulators, which are less surely assigned, HSE06 gave a value for 7, and was 0.54 eV off on average (8% of the insulator's calculated gap), mostly too low. That missed our marks, but beat predicting no change between like cases. Against 36 measured valence offsets at insulators, HSE06 was 0.73 eV off on average (36% of their size), mostly too low. That missed our marks, but beat predicting no change between like cases. HSE06's isotropic hyperfine couplings were a median of 22% from 9 measured ones. That missed our marks, but beat predicting no change between like cases."], "members": [{"member": "Al in place of Si, 1.4 Å into the 4H-SiC from interface 2, the C face, (000-1), of 4H-SiC under SiO₂ (at Si28, which was bonded to four C)", "note": "In HSE06 these atoms have left their sites in the clean stack, by up to 1.5 Å: in charge +1, O271. The energies and levels of such a charge include that rearrangement.", "HSE06": 2.67, "HISS": 2.94, "r²SCAN": 2.17}, {"member": "B in place of Si, 1.5 Å into the 4H-SiC from interface 2, the C face, (000-1), of 4H-SiC under SiO₂ (at Si28, which was bonded to four C)", "HSE06": 3.33, "HISS": 3.88, "r²SCAN": 2.86}, {"member": "La in place of Si, 0.9 Å into the 4H-SiC from interface 2, the C face, (000-1), of 4H-SiC under SiO₂ (at Si28, which was bonded to four C)", "note": "In HSE06 these atoms have left their sites in the clean stack, by up to 4.3 Å: in charge +1, 0 and −1, C14; in charge −2, O271; in charge −3, La283 and O271. The energies and levels of such a charge include that rearrangement. A cell of twice the area moves HSE06's energy of charge −2 by -0.53 eV and −3 by -0.52 eV, so the values aren't converged to better than that. In a cell of twice the area, charge −3 relaxed to other bonds, which is part of its change there.", "HSE06": 6.69, "HISS": 7.16, "r²SCAN": 6.18}, {"member": "N in place of Si, 0.6 Å into the 4H-SiC from interface 2, the C face, (000-1), of 4H-SiC under SiO₂ (at Si28, which was bonded to four C)", "note": "In HSE06 these atoms have left their sites in the clean stack, by up to 2.4 Å: in charge +3 and +2, C14; in charge +1 and 0, N283 and C15; in charge −1, −2 and −3, N283 and C14. The energies and levels of such a charge include that rearrangement.", "HSE06": 5.14, "HISS": 5.77, "r²SCAN": 4.52}, {"member": "P in place of Si, 1.4 Å into the 4H-SiC from interface 2, the C face, (000-1), of 4H-SiC under SiO₂ (at Si28, which was bonded to four C)", "HSE06": 7.03, "HISS": 7.67}, {"member": "Sb in place of Si, 1.3 Å into the 4H-SiC from interface 2, the C face, (000-1), of 4H-SiC under SiO₂ (at Si28, which was bonded to four C)", "note": "In HSE06 these atoms have left their sites in the clean stack, by up to 1.6 Å: in charge −1, O271. The energies and levels of such a charge include that rearrangement. A cell of twice the area moves HSE06's energy of charge −1 by +0.21 eV, so the values aren't converged to better than that.", "HSE06": 6.55, "HISS": 7.02, "r²SCAN": 6.04}, {"member": "Ti in place of Si, 1.3 Å into the 4H-SiC from interface 2, the C face, (000-1), of 4H-SiC under SiO₂ (at Si28, which was bonded to four C)", "note": "In HSE06 these atoms have left their sites in the clean stack, by up to 2.1 Å: in charge +2, C14; in charge −2 and −3, O271. The energies and levels of such a charge include that rearrangement. In charge −2 the atoms ended in different forms in HSE06 and r²SCAN, so part of their difference is one of structure. A cell of twice the area moves HSE06's energy of charge −3 by -0.17 eV, so the values aren't converged to better than that.", "HSE06": 4.18, "HISS": 4.2, "r²SCAN": 3.88}, {"member": "V in place of Si, 1.3 Å into the 4H-SiC from interface 2, the C face, (000-1), of 4H-SiC under SiO₂ (at Si28, which was bonded to four C)", "note": "In HSE06 these atoms have left their sites in the clean stack, by up to 1.7 Å: in charge −2 and −3, O271. The energies and levels of such a charge include that rearrangement. A cell of twice the area moves HSE06's energy of charge −2 by +0.23 eV and −3 by +0.20 eV, so the values aren't converged to better than that.", "HSE06": 3.95, "HISS": 3.68, "r²SCAN": 4.04}], "agreement": {"margin": 0.05, "all methods": {"on_each_member's_sign": {"agree": 8, "disagree": 0}, "on_each_pair's_order": {"agree": 26, "disagree": 2}}, "HISS against HSE06": {"on_each_member's_sign": {"agree": 8, "disagree": 0}, "on_each_pair's_order": {"agree": 27, "disagree": 1}, "mean_difference": 0.347, "mean_absolute_difference_as_percent_of_the_mean_size": 8.4, "mean_absolute_difference_in_changes_between_members_as_percent_of_their_mean_size": 18.3}, "r²SCAN against HSE06": {"on_each_member's_sign": {"agree": 7, "disagree": 0}, "on_each_pair's_order": {"agree": 20, "disagree": 1}, "mean_difference": -0.403, "mean_absolute_difference_as_percent_of_the_mean_size": 9.2, "mean_absolute_difference_in_changes_between_members_as_percent_of_their_mean_size": 13.2}}}, {"quantity": "the level −1/−2, in eV over the valence edge of 4H-SiC", "methods_and_checks": ["Plane-wave PAW DFT, with waves that fade out about a cutoff of 510 eV and end at 561, the one k-point (¼, ¼, ¼) and 0.01 eV of Gaussian smearing. The meta-GGA r²SCAN and the screened hybrid HSE06 each relaxed all the atoms, at a fixed lattice. Each cell is a periodic stack of 200 to 350 atoms or so, and a charge's images are corrected for in a model of layered dielectrics. Each charge has the lowest form that a search found near that site with the charge kept at the defect. Where a level lies outside the stack's gap, one of its charges is only metastable, and may lie several eV over a form that gives its carrier to the bands. A layer's band edges are calculated apart, in the same functional on a k-mesh, and lined up by the potential at its inner atoms. They are the bulk material's, and lack a thin layer's confinement, though a monolayer's are those of the lone sheet. A crystal's have r²SCAN's shift from spin–orbit coupling, which nothing else has, and a glass's lie in the tails of its bands. Against 10 measured levels of dangling bonds at Si and SiC under SiO₂, HSE06 was 0.58 eV off on average (28% of the gap). That failed our check, as it did no better between like cases than predicting no change. On Si its +1/0 levels were on average 0.31 eV too low (28%), and its 0/−1 levels 0.13 eV too high (12%). On SiC those of a C adatom over a second-layer C, which may not be the measured centre, were 2.01 eV too high (62%). On the hollow site, which was tried afterwards, its +1/0 level was 0.43 eV too low (13%), and its 0/−1 level 0.92 eV too high (28%). Against 46 measured levels of main-group defects in bulk crystals, placed in the middle of such stacks' channels, HSE06 gave a value for 43, and was 0.13 eV off on average (7% of the gap). That missed our marks, but beat predicting no change between like cases. Against 24 measured levels of transition metals placed likewise, HSE06 was 0.18 eV off on average (13% of the gap). That passed our check. Against 9 measured levels in insulators, which are less surely assigned, HSE06 gave a value for 7, and was 0.54 eV off on average (8% of the insulator's calculated gap), mostly too low. That missed our marks, but beat predicting no change between like cases. Against 36 measured valence offsets at insulators, HSE06 was 0.73 eV off on average (36% of their size), mostly too low. That missed our marks, but beat predicting no change between like cases. HSE06's isotropic hyperfine couplings were a median of 22% from 9 measured ones. That missed our marks, but beat predicting no change between like cases."], "members": [{"member": "La in place of Si, 0.9 Å into the 4H-SiC from interface 2, the C face, (000-1), of 4H-SiC under SiO₂ (at Si28, which was bonded to four C)", "note": "In HSE06 these two charges are never the lowest together. In HSE06 these atoms have left their sites in the clean stack, by up to 4.3 Å: in charge +1, 0 and −1, C14; in charge −2, O271; in charge −3, La283 and O271. The energies and levels of such a charge include that rearrangement. A cell of twice the area moves HSE06's energy of charge −2 by -0.53 eV and −3 by -0.52 eV, so the values aren't converged to better than that. In a cell of twice the area, charge −3 relaxed to other bonds, which is part of its change there.", "HSE06": 3.51, "HISS": 3.85, "TASK": 3.17, "r²SCAN": 2.78}, {"member": "N in place of Si, 0.6 Å into the 4H-SiC from interface 2, the C face, (000-1), of 4H-SiC under SiO₂ (at Si28, which was bonded to four C)", "note": "In HSE06 these two charges are never the lowest together. In HSE06 these atoms have left their sites in the clean stack, by up to 2.4 Å: in charge +3 and +2, C14; in charge +1 and 0, N283 and C15; in charge −1, −2 and −3, N283 and C14. The energies and levels of such a charge include that rearrangement.", "HSE06": 4.35, "HISS": 4.65, "TASK": 4.1, "r²SCAN": 3.8}, {"member": "Ti in place of Si, 1.3 Å into the 4H-SiC from interface 2, the C face, (000-1), of 4H-SiC under SiO₂ (at Si28, which was bonded to four C)", "note": "In HSE06 these two charges are never the lowest together. In HSE06 these atoms have left their sites in the clean stack, by up to 2.1 Å: in charge +2, C14; in charge −2 and −3, O271. The energies and levels of such a charge include that rearrangement. In charge −2 the atoms ended in different forms in HSE06 and r²SCAN, so part of their difference is one of structure. A cell of twice the area moves HSE06's energy of charge −3 by -0.17 eV, so the values aren't converged to better than that.", "HSE06": 2.38, "HISS": 3.03, "TASK": 1.74, "r²SCAN": 1.65}, {"member": "V in place of Si, 1.3 Å into the 4H-SiC from interface 2, the C face, (000-1), of 4H-SiC under SiO₂ (at Si28, which was bonded to four C)", "note": "In HSE06 these two charges are never the lowest together. In HSE06 these atoms have left their sites in the clean stack, by up to 1.7 Å: in charge −2 and −3, O271. The energies and levels of such a charge include that rearrangement. A cell of twice the area moves HSE06's energy of charge −2 by +0.23 eV and −3 by +0.20 eV, so the values aren't converged to better than that.", "HSE06": 3.46, "HISS": 4.23, "TASK": 2.85, "r²SCAN": 2.63}], "agreement": {"margin": 0.05, "HISS against HSE06": {"on_each_member's_sign": {"agree": 4, "disagree": 0}, "on_each_pair's_order": {"agree": 5, "disagree": 0, "too_close_to_tell": 1}, "mean_difference": 0.515, "mean_absolute_difference_as_percent_of_the_mean_size": 15.0, "mean_absolute_difference_in_changes_between_members_as_percent_of_their_mean_size": 28.9}, "TASK against HSE06": {"on_each_member's_sign": {"agree": 4, "disagree": 0}, "on_each_pair's_order": {"agree": 5, "disagree": 0, "too_close_to_tell": 1}, "mean_difference": -0.46, "mean_absolute_difference_as_percent_of_the_mean_size": 13.4, "mean_absolute_difference_in_changes_between_members_as_percent_of_their_mean_size": 24.2}, "r²SCAN against HSE06": {"on_each_member's_sign": {"agree": 4, "disagree": 0}, "on_each_pair's_order": {"agree": 5, "disagree": 0, "too_close_to_tell": 1}, "mean_difference": -0.71, "mean_absolute_difference_as_percent_of_the_mean_size": 20.7, "mean_absolute_difference_in_changes_between_members_as_percent_of_their_mean_size": 14.1}}}, {"quantity": "the level −1/−3, in eV over the valence edge of 4H-SiC", "methods_and_checks": ["Plane-wave PAW DFT, with waves that fade out about a cutoff of 510 eV and end at 561, the one k-point (¼, ¼, ¼) and 0.01 eV of Gaussian smearing. The meta-GGA r²SCAN and the screened hybrid HSE06 each relaxed all the atoms, at a fixed lattice. Each cell is a periodic stack of 200 to 350 atoms or so, and a charge's images are corrected for in a model of layered dielectrics. Each charge has the lowest form that a search found near that site with the charge kept at the defect. Where a level lies outside the stack's gap, one of its charges is only metastable, and may lie several eV over a form that gives its carrier to the bands. A layer's band edges are calculated apart, in the same functional on a k-mesh, and lined up by the potential at its inner atoms. They are the bulk material's, and lack a thin layer's confinement, though a monolayer's are those of the lone sheet. A crystal's have r²SCAN's shift from spin–orbit coupling, which nothing else has, and a glass's lie in the tails of its bands. Against 10 measured levels of dangling bonds at Si and SiC under SiO₂, HSE06 was 0.58 eV off on average (28% of the gap). That failed our check, as it did no better between like cases than predicting no change. On Si its +1/0 levels were on average 0.31 eV too low (28%), and its 0/−1 levels 0.13 eV too high (12%). On SiC those of a C adatom over a second-layer C, which may not be the measured centre, were 2.01 eV too high (62%). On the hollow site, which was tried afterwards, its +1/0 level was 0.43 eV too low (13%), and its 0/−1 level 0.92 eV too high (28%). Against 46 measured levels of main-group defects in bulk crystals, placed in the middle of such stacks' channels, HSE06 gave a value for 43, and was 0.13 eV off on average (7% of the gap). That missed our marks, but beat predicting no change between like cases. Against 24 measured levels of transition metals placed likewise, HSE06 was 0.18 eV off on average (13% of the gap). That passed our check. Against 9 measured levels in insulators, which are less surely assigned, HSE06 gave a value for 7, and was 0.54 eV off on average (8% of the insulator's calculated gap), mostly too low. That missed our marks, but beat predicting no change between like cases. Against 36 measured valence offsets at insulators, HSE06 was 0.73 eV off on average (36% of their size), mostly too low. That missed our marks, but beat predicting no change between like cases. HSE06's isotropic hyperfine couplings were a median of 22% from 9 measured ones. That missed our marks, but beat predicting no change between like cases."], "members": [{"member": "La in place of Si, 0.9 Å into the 4H-SiC from interface 2, the C face, (000-1), of 4H-SiC under SiO₂ (at Si28, which was bonded to four C)", "note": "In HSE06 these atoms have left their sites in the clean stack, by up to 4.3 Å: in charge +1, 0 and −1, C14; in charge −2, O271; in charge −3, La283 and O271. The energies and levels of such a charge include that rearrangement. A cell of twice the area moves HSE06's energy of charge −2 by -0.53 eV and −3 by -0.52 eV, so the values aren't converged to better than that. In a cell of twice the area, charge −3 relaxed to other bonds, which is part of its change there.", "r²SCAN": 2.21}, {"member": "N in place of Si, 0.6 Å into the 4H-SiC from interface 2, the C face, (000-1), of 4H-SiC under SiO₂ (at Si28, which was bonded to four C)", "note": "In HSE06 these atoms have left their sites in the clean stack, by up to 2.4 Å: in charge +3 and +2, C14; in charge +1 and 0, N283 and C15; in charge −1, −2 and −3, N283 and C14. The energies and levels of such a charge include that rearrangement.", "HSE06": 4.19, "HISS": 4.58, "TASK": 3.92, "r²SCAN": 3.73}, {"member": "V in place of Si, 1.3 Å into the 4H-SiC from interface 2, the C face, (000-1), of 4H-SiC under SiO₂ (at Si28, which was bonded to four C)", "note": "In HSE06 these atoms have left their sites in the clean stack, by up to 1.7 Å: in charge −2 and −3, O271. The energies and levels of such a charge include that rearrangement. A cell of twice the area moves HSE06's energy of charge −2 by +0.23 eV and −3 by +0.20 eV, so the values aren't converged to better than that.", "HSE06": 3.41, "HISS": 3.87, "TASK": 3.05, "r²SCAN": 2.87}]}, {"quantity": "the level −2/−3, in eV over the valence edge of 4H-SiC", "methods_and_checks": ["Plane-wave PAW DFT, with waves that fade out about a cutoff of 510 eV and end at 561, the one k-point (¼, ¼, ¼) and 0.01 eV of Gaussian smearing. The meta-GGA r²SCAN and the screened hybrid HSE06 each relaxed all the atoms, at a fixed lattice. Each cell is a periodic stack of 200 to 350 atoms or so, and a charge's images are corrected for in a model of layered dielectrics. Each charge has the lowest form that a search found near that site with the charge kept at the defect. Where a level lies outside the stack's gap, one of its charges is only metastable, and may lie several eV over a form that gives its carrier to the bands. A layer's band edges are calculated apart, in the same functional on a k-mesh, and lined up by the potential at its inner atoms. They are the bulk material's, and lack a thin layer's confinement, though a monolayer's are those of the lone sheet. A crystal's have r²SCAN's shift from spin–orbit coupling, which nothing else has, and a glass's lie in the tails of its bands. Against 10 measured levels of dangling bonds at Si and SiC under SiO₂, HSE06 was 0.58 eV off on average (28% of the gap). That failed our check, as it did no better between like cases than predicting no change. On Si its +1/0 levels were on average 0.31 eV too low (28%), and its 0/−1 levels 0.13 eV too high (12%). On SiC those of a C adatom over a second-layer C, which may not be the measured centre, were 2.01 eV too high (62%). On the hollow site, which was tried afterwards, its +1/0 level was 0.43 eV too low (13%), and its 0/−1 level 0.92 eV too high (28%). Against 46 measured levels of main-group defects in bulk crystals, placed in the middle of such stacks' channels, HSE06 gave a value for 43, and was 0.13 eV off on average (7% of the gap). That missed our marks, but beat predicting no change between like cases. Against 24 measured levels of transition metals placed likewise, HSE06 was 0.18 eV off on average (13% of the gap). That passed our check. Against 9 measured levels in insulators, which are less surely assigned, HSE06 gave a value for 7, and was 0.54 eV off on average (8% of the insulator's calculated gap), mostly too low. That missed our marks, but beat predicting no change between like cases. Against 36 measured valence offsets at insulators, HSE06 was 0.73 eV off on average (36% of their size), mostly too low. That missed our marks, but beat predicting no change between like cases. HSE06's isotropic hyperfine couplings were a median of 22% from 9 measured ones. That missed our marks, but beat predicting no change between like cases."], "members": [{"member": "La in place of Si, 0.9 Å into the 4H-SiC from interface 2, the C face, (000-1), of 4H-SiC under SiO₂ (at Si28, which was bonded to four C)", "note": "In HSE06 these two charges are never the lowest together. In HSE06 these atoms have left their sites in the clean stack, by up to 4.3 Å: in charge +1, 0 and −1, C14; in charge −2, O271; in charge −3, La283 and O271. The energies and levels of such a charge include that rearrangement. A cell of twice the area moves HSE06's energy of charge −2 by -0.53 eV and −3 by -0.52 eV, so the values aren't converged to better than that. In a cell of twice the area, charge −3 relaxed to other bonds, which is part of its change there.", "HSE06": 2.33, "HISS": 2.83, "TASK": 0.88, "r²SCAN": 1.64}, {"member": "N in place of Si, 0.6 Å into the 4H-SiC from interface 2, the C face, (000-1), of 4H-SiC under SiO₂ (at Si28, which was bonded to four C)", "note": "In HSE06 these two charges are never the lowest together. In HSE06 these atoms have left their sites in the clean stack, by up to 2.4 Å: in charge +3 and +2, C14; in charge +1 and 0, N283 and C15; in charge −1, −2 and −3, N283 and C14. The energies and levels of such a charge include that rearrangement.", "HSE06": 4.04, "HISS": 4.5, "TASK": 3.74, "r²SCAN": 3.66}, {"member": "Ti in place of Si, 1.3 Å into the 4H-SiC from interface 2, the C face, (000-1), of 4H-SiC under SiO₂ (at Si28, which was bonded to four C)", "note": "In HSE06 these atoms have left their sites in the clean stack, by up to 2.1 Å: in charge +2, C14; in charge −2 and −3, O271. The energies and levels of such a charge include that rearrangement. In charge −2 the atoms ended in different forms in HSE06 and r²SCAN, so part of their difference is one of structure. A cell of twice the area moves HSE06's energy of charge −3 by -0.17 eV, so the values aren't converged to better than that.", "HSE06": 4.35, "HISS": 4.47, "TASK": 4.04}, {"member": "V in place of Si, 1.3 Å into the 4H-SiC from interface 2, the C face, (000-1), of 4H-SiC under SiO₂ (at Si28, which was bonded to four C)", "note": "In HSE06 these two charges are never the lowest together. In HSE06 these atoms have left their sites in the clean stack, by up to 1.7 Å: in charge −2 and −3, O271. The energies and levels of such a charge include that rearrangement. A cell of twice the area moves HSE06's energy of charge −2 by +0.23 eV and −3 by +0.20 eV, so the values aren't converged to better than that.", "HSE06": 3.36, "HISS": 3.5, "TASK": 3.26, "r²SCAN": 3.11}], "agreement": {"margin": 0.05, "HISS against HSE06": {"on_each_member's_sign": {"agree": 4, "disagree": 0}, "on_each_pair's_order": {"agree": 5, "disagree": 0, "too_close_to_tell": 1}, "mean_difference": 0.305, "mean_absolute_difference_as_percent_of_the_mean_size": 8.7, "mean_absolute_difference_in_changes_between_members_as_percent_of_their_mean_size": 21.7}, "TASK against HSE06": {"on_each_member's_sign": {"agree": 4, "disagree": 0}, "on_each_pair's_order": {"agree": 6, "disagree": 0}, "mean_difference": -0.54, "mean_absolute_difference_as_percent_of_the_mean_size": 15.3, "mean_absolute_difference_in_changes_between_members_as_percent_of_their_mean_size": 60.2}, "r²SCAN against HSE06": {"on_each_member's_sign": {"agree": 3, "disagree": 0}, "on_each_pair's_order": {"agree": 3, "disagree": 0}, "mean_difference": -0.44, "mean_absolute_difference_as_percent_of_the_mean_size": 13.6, "mean_absolute_difference_in_changes_between_members_as_percent_of_their_mean_size": 25.7}}}, {"quantity": "the formation energy of charge −2, in eV, with atoms exchanged with their elements and the Fermi level at the valence edge of 4H-SiC", "methods_and_checks": ["Plane-wave PAW DFT, with waves that fade out about a cutoff of 510 eV and end at 561, the one k-point (¼, ¼, ¼) and 0.01 eV of Gaussian smearing. The meta-GGA r²SCAN and the screened hybrid HSE06 each relaxed all the atoms, at a fixed lattice. Each cell is a periodic stack of 200 to 350 atoms or so, and a charge's images are corrected for in a model of layered dielectrics. Each charge has the lowest form that a search found near that site with the charge kept at the defect. Where a level lies outside the stack's gap, one of its charges is only metastable, and may lie several eV over a form that gives its carrier to the bands. A layer's band edges are calculated apart, in the same functional on a k-mesh, and lined up by the potential at its inner atoms. They are the bulk material's, and lack a thin layer's confinement, though a monolayer's are those of the lone sheet. A crystal's have r²SCAN's shift from spin–orbit coupling, which nothing else has, and a glass's lie in the tails of its bands. Against 10 measured levels of dangling bonds at Si and SiC under SiO₂, HSE06 was 0.58 eV off on average (28% of the gap). That failed our check, as it did no better between like cases than predicting no change. On Si its +1/0 levels were on average 0.31 eV too low (28%), and its 0/−1 levels 0.13 eV too high (12%). On SiC those of a C adatom over a second-layer C, which may not be the measured centre, were 2.01 eV too high (62%). On the hollow site, which was tried afterwards, its +1/0 level was 0.43 eV too low (13%), and its 0/−1 level 0.92 eV too high (28%). Against 46 measured levels of main-group defects in bulk crystals, placed in the middle of such stacks' channels, HSE06 gave a value for 43, and was 0.13 eV off on average (7% of the gap). That missed our marks, but beat predicting no change between like cases. Against 24 measured levels of transition metals placed likewise, HSE06 was 0.18 eV off on average (13% of the gap). That passed our check. Against 9 measured levels in insulators, which are less surely assigned, HSE06 gave a value for 7, and was 0.54 eV off on average (8% of the insulator's calculated gap), mostly too low. That missed our marks, but beat predicting no change between like cases. Against 36 measured valence offsets at insulators, HSE06 was 0.73 eV off on average (36% of their size), mostly too low. That missed our marks, but beat predicting no change between like cases. HSE06's isotropic hyperfine couplings were a median of 22% from 9 measured ones. That missed our marks, but beat predicting no change between like cases."], "members": [{"member": "La in place of Si, 0.9 Å into the 4H-SiC from interface 2, the C face, (000-1), of 4H-SiC under SiO₂ (at Si28, which was bonded to four C)", "note": "In HSE06 these atoms have left their sites in the clean stack, by up to 4.3 Å: in charge +1, 0 and −1, C14; in charge −2, O271; in charge −3, La283 and O271. The energies and levels of such a charge include that rearrangement. A cell of twice the area moves HSE06's energy of charge −2 by -0.53 eV and −3 by -0.52 eV, so the values aren't converged to better than that. In a cell of twice the area, charge −3 relaxed to other bonds, which is part of its change there.", "HSE06": 10.2, "HISS": 11.0, "r²SCAN": 8.96}, {"member": "N in place of Si, 0.6 Å into the 4H-SiC from interface 2, the C face, (000-1), of 4H-SiC under SiO₂ (at Si28, which was bonded to four C)", "note": "In HSE06 these atoms have left their sites in the clean stack, by up to 2.4 Å: in charge +3 and +2, C14; in charge +1 and 0, N283 and C15; in charge −1, −2 and −3, N283 and C14. The energies and levels of such a charge include that rearrangement.", "HSE06": 9.49, "HISS": 10.42, "r²SCAN": 8.32}, {"member": "Ti in place of Si, 1.3 Å into the 4H-SiC from interface 2, the C face, (000-1), of 4H-SiC under SiO₂ (at Si28, which was bonded to four C)", "note": "In HSE06 these atoms have left their sites in the clean stack, by up to 2.1 Å: in charge +2, C14; in charge −2 and −3, O271. The energies and levels of such a charge include that rearrangement. In charge −2 the atoms ended in different forms in HSE06 and r²SCAN, so part of their difference is one of structure. A cell of twice the area moves HSE06's energy of charge −3 by -0.17 eV, so the values aren't converged to better than that.", "HSE06": 6.56, "HISS": 7.23, "r²SCAN": 5.53}, {"member": "V in place of Si, 1.3 Å into the 4H-SiC from interface 2, the C face, (000-1), of 4H-SiC under SiO₂ (at Si28, which was bonded to four C)", "note": "In HSE06 these atoms have left their sites in the clean stack, by up to 1.7 Å: in charge −2 and −3, O271. The energies and levels of such a charge include that rearrangement. A cell of twice the area moves HSE06's energy of charge −2 by +0.23 eV and −3 by +0.20 eV, so the values aren't converged to better than that.", "HSE06": 7.41, "HISS": 7.91, "r²SCAN": 6.67}], "agreement": {"margin": 0.05, "all methods": {"on_each_member's_sign": {"agree": 4, "disagree": 0}, "on_each_pair's_order": {"agree": 6, "disagree": 0}}, "HISS against HSE06": {"on_each_member's_sign": {"agree": 4, "disagree": 0}, "on_each_pair's_order": {"agree": 6, "disagree": 0}, "mean_difference": 0.725, "mean_absolute_difference_as_percent_of_the_mean_size": 8.6, "mean_absolute_difference_in_changes_between_members_as_percent_of_their_mean_size": 10.9}, "r²SCAN against HSE06": {"on_each_member's_sign": {"agree": 4, "disagree": 0}, "on_each_pair's_order": {"agree": 6, "disagree": 0}, "mean_difference": -1.04, "mean_absolute_difference_as_percent_of_the_mean_size": 12.4, "mean_absolute_difference_in_changes_between_members_as_percent_of_their_mean_size": 12.6}}}, {"quantity": "the formation energy of charge −3, in eV, with atoms exchanged with their elements and the Fermi level at the valence edge of 4H-SiC", "methods_and_checks": ["Plane-wave PAW DFT, with waves that fade out about a cutoff of 510 eV and end at 561, the one k-point (¼, ¼, ¼) and 0.01 eV of Gaussian smearing. The meta-GGA r²SCAN and the screened hybrid HSE06 each relaxed all the atoms, at a fixed lattice. Each cell is a periodic stack of 200 to 350 atoms or so, and a charge's images are corrected for in a model of layered dielectrics. Each charge has the lowest form that a search found near that site with the charge kept at the defect. Where a level lies outside the stack's gap, one of its charges is only metastable, and may lie several eV over a form that gives its carrier to the bands. A layer's band edges are calculated apart, in the same functional on a k-mesh, and lined up by the potential at its inner atoms. They are the bulk material's, and lack a thin layer's confinement, though a monolayer's are those of the lone sheet. A crystal's have r²SCAN's shift from spin–orbit coupling, which nothing else has, and a glass's lie in the tails of its bands. Against 10 measured levels of dangling bonds at Si and SiC under SiO₂, HSE06 was 0.58 eV off on average (28% of the gap). That failed our check, as it did no better between like cases than predicting no change. On Si its +1/0 levels were on average 0.31 eV too low (28%), and its 0/−1 levels 0.13 eV too high (12%). On SiC those of a C adatom over a second-layer C, which may not be the measured centre, were 2.01 eV too high (62%). On the hollow site, which was tried afterwards, its +1/0 level was 0.43 eV too low (13%), and its 0/−1 level 0.92 eV too high (28%). Against 46 measured levels of main-group defects in bulk crystals, placed in the middle of such stacks' channels, HSE06 gave a value for 43, and was 0.13 eV off on average (7% of the gap). That missed our marks, but beat predicting no change between like cases. Against 24 measured levels of transition metals placed likewise, HSE06 was 0.18 eV off on average (13% of the gap). That passed our check. Against 9 measured levels in insulators, which are less surely assigned, HSE06 gave a value for 7, and was 0.54 eV off on average (8% of the insulator's calculated gap), mostly too low. That missed our marks, but beat predicting no change between like cases. Against 36 measured valence offsets at insulators, HSE06 was 0.73 eV off on average (36% of their size), mostly too low. That missed our marks, but beat predicting no change between like cases. HSE06's isotropic hyperfine couplings were a median of 22% from 9 measured ones. That missed our marks, but beat predicting no change between like cases."], "members": [{"member": "La in place of Si, 0.9 Å into the 4H-SiC from interface 2, the C face, (000-1), of 4H-SiC under SiO₂ (at Si28, which was bonded to four C)", "note": "In HSE06 these atoms have left their sites in the clean stack, by up to 4.3 Å: in charge +1, 0 and −1, C14; in charge −2, O271; in charge −3, La283 and O271. The energies and levels of such a charge include that rearrangement. A cell of twice the area moves HSE06's energy of charge −2 by -0.53 eV and −3 by -0.52 eV, so the values aren't converged to better than that. In a cell of twice the area, charge −3 relaxed to other bonds, which is part of its change there.", "HSE06": 12.53, "HISS": 13.84, "r²SCAN": 10.6}, {"member": "N in place of Si, 0.6 Å into the 4H-SiC from interface 2, the C face, (000-1), of 4H-SiC under SiO₂ (at Si28, which was bonded to four C)", "note": "In HSE06 these atoms have left their sites in the clean stack, by up to 2.4 Å: in charge +3 and +2, C14; in charge +1 and 0, N283 and C15; in charge −1, −2 and −3, N283 and C14. The energies and levels of such a charge include that rearrangement.", "HSE06": 13.53, "HISS": 14.93, "r²SCAN": 11.98}, {"member": "Ti in place of Si, 1.3 Å into the 4H-SiC from interface 2, the C face, (000-1), of 4H-SiC under SiO₂ (at Si28, which was bonded to four C)", "note": "In HSE06 these atoms have left their sites in the clean stack, by up to 2.1 Å: in charge +2, C14; in charge −2 and −3, O271. The energies and levels of such a charge include that rearrangement. In charge −2 the atoms ended in different forms in HSE06 and r²SCAN, so part of their difference is one of structure. A cell of twice the area moves HSE06's energy of charge −3 by -0.17 eV, so the values aren't converged to better than that.", "HSE06": 10.91, "HISS": 11.7}, {"member": "V in place of Si, 1.3 Å into the 4H-SiC from interface 2, the C face, (000-1), of 4H-SiC under SiO₂ (at Si28, which was bonded to four C)", "note": "In HSE06 these atoms have left their sites in the clean stack, by up to 1.7 Å: in charge −2 and −3, O271. The energies and levels of such a charge include that rearrangement. A cell of twice the area moves HSE06's energy of charge −2 by +0.23 eV and −3 by +0.20 eV, so the values aren't converged to better than that.", "HSE06": 10.77, "HISS": 11.41, "r²SCAN": 9.78}], "agreement": {"margin": 0.05, "all methods": {"on_each_member's_sign": {"agree": 4, "disagree": 0}, "on_each_pair's_order": {"agree": 6, "disagree": 0}}, "HISS against HSE06": {"on_each_member's_sign": {"agree": 4, "disagree": 0}, "on_each_pair's_order": {"agree": 6, "disagree": 0}, "mean_difference": 1.04, "mean_absolute_difference_as_percent_of_the_mean_size": 8.7, "mean_absolute_difference_in_changes_between_members_as_percent_of_their_mean_size": 28.3}, "r²SCAN against HSE06": {"on_each_member's_sign": {"agree": 3, "disagree": 0}, "on_each_pair's_order": {"agree": 3, "disagree": 0}, "mean_difference": -1.49, "mean_absolute_difference_as_percent_of_the_mean_size": 12.1, "mean_absolute_difference_in_changes_between_members_as_percent_of_their_mean_size": 34.1}}}, {"quantity": "the level +2/+1, in eV over the valence edge of 4H-SiC", "methods_and_checks": ["Plane-wave PAW DFT, with waves that fade out about a cutoff of 510 eV and end at 561, the one k-point (¼, ¼, ¼) and 0.01 eV of Gaussian smearing. The meta-GGA r²SCAN and the screened hybrid HSE06 each relaxed all the atoms, at a fixed lattice. Each cell is a periodic stack of 200 to 350 atoms or so, and a charge's images are corrected for in a model of layered dielectrics. Each charge has the lowest form that a search found near that site with the charge kept at the defect. Where a level lies outside the stack's gap, one of its charges is only metastable, and may lie several eV over a form that gives its carrier to the bands. A layer's band edges are calculated apart, in the same functional on a k-mesh, and lined up by the potential at its inner atoms. They are the bulk material's, and lack a thin layer's confinement, though a monolayer's are those of the lone sheet. A crystal's have r²SCAN's shift from spin–orbit coupling, which nothing else has, and a glass's lie in the tails of its bands. Against 10 measured levels of dangling bonds at Si and SiC under SiO₂, HSE06 was 0.58 eV off on average (28% of the gap). That failed our check, as it did no better between like cases than predicting no change. On Si its +1/0 levels were on average 0.31 eV too low (28%), and its 0/−1 levels 0.13 eV too high (12%). On SiC those of a C adatom over a second-layer C, which may not be the measured centre, were 2.01 eV too high (62%). On the hollow site, which was tried afterwards, its +1/0 level was 0.43 eV too low (13%), and its 0/−1 level 0.92 eV too high (28%). Against 46 measured levels of main-group defects in bulk crystals, placed in the middle of such stacks' channels, HSE06 gave a value for 43, and was 0.13 eV off on average (7% of the gap). That missed our marks, but beat predicting no change between like cases. Against 24 measured levels of transition metals placed likewise, HSE06 was 0.18 eV off on average (13% of the gap). That passed our check. Against 9 measured levels in insulators, which are less surely assigned, HSE06 gave a value for 7, and was 0.54 eV off on average (8% of the insulator's calculated gap), mostly too low. That missed our marks, but beat predicting no change between like cases. Against 36 measured valence offsets at insulators, HSE06 was 0.73 eV off on average (36% of their size), mostly too low. That missed our marks, but beat predicting no change between like cases. HSE06's isotropic hyperfine couplings were a median of 22% from 9 measured ones. That missed our marks, but beat predicting no change between like cases."], "members": [{"member": "N in place of Si, 0.6 Å into the 4H-SiC from interface 2, the C face, (000-1), of 4H-SiC under SiO₂ (at Si28, which was bonded to four C)", "note": "In HSE06 these atoms have left their sites in the clean stack, by up to 2.4 Å: in charge +3 and +2, C14; in charge +1 and 0, N283 and C15; in charge −1, −2 and −3, N283 and C14. The energies and levels of such a charge include that rearrangement.", "HSE06": -0.74, "HISS": -0.54, "TASK": -1.34, "r²SCAN": -1.15}, {"member": "Ti in place of Si, 1.3 Å into the 4H-SiC from interface 2, the C face, (000-1), of 4H-SiC under SiO₂ (at Si28, which was bonded to four C)", "note": "In HSE06 these atoms have left their sites in the clean stack, by up to 2.1 Å: in charge +2, C14; in charge −2 and −3, O271. The energies and levels of such a charge include that rearrangement. In charge −2 the atoms ended in different forms in HSE06 and r²SCAN, so part of their difference is one of structure. A cell of twice the area moves HSE06's energy of charge −3 by -0.17 eV, so the values aren't converged to better than that.", "HSE06": -1.08, "HISS": -1.1, "TASK": -1.15, "r²SCAN": -1.16}], "agreement": {"margin": 0.05, "HISS against HSE06": {"on_each_member's_sign": {"agree": 2, "disagree": 0}, "on_each_pair's_order": {"agree": 1, "disagree": 0}, "mean_difference": 0.09, "mean_absolute_difference_as_percent_of_the_mean_size": 12.1, "mean_absolute_difference_in_changes_between_members_as_percent_of_their_mean_size": 64.7}, "TASK against HSE06": {"on_each_member's_sign": {"agree": 2, "disagree": 0}, "on_each_pair's_order": {"agree": 0, "disagree": 1}, "mean_difference": -0.335, "mean_absolute_difference_as_percent_of_the_mean_size": 36.8, "mean_absolute_difference_in_changes_between_members_as_percent_of_their_mean_size": 155.9}, "r²SCAN against HSE06": {"on_each_member's_sign": {"agree": 2, "disagree": 0}, "on_each_pair's_order": {"agree": 0, "disagree": 0, "too_close_to_tell": 1}, "mean_difference": -0.245, "mean_absolute_difference_as_percent_of_the_mean_size": 26.9, "mean_absolute_difference_in_changes_between_members_as_percent_of_their_mean_size": 97.1}}}, {"quantity": "the formation energy of charge +2, in eV, with atoms exchanged with their elements and the Fermi level at the valence edge of 4H-SiC", "methods_and_checks": ["Plane-wave PAW DFT, with waves that fade out about a cutoff of 510 eV and end at 561, the one k-point (¼, ¼, ¼) and 0.01 eV of Gaussian smearing. The meta-GGA r²SCAN and the screened hybrid HSE06 each relaxed all the atoms, at a fixed lattice. Each cell is a periodic stack of 200 to 350 atoms or so, and a charge's images are corrected for in a model of layered dielectrics. Each charge has the lowest form that a search found near that site with the charge kept at the defect. Where a level lies outside the stack's gap, one of its charges is only metastable, and may lie several eV over a form that gives its carrier to the bands. A layer's band edges are calculated apart, in the same functional on a k-mesh, and lined up by the potential at its inner atoms. They are the bulk material's, and lack a thin layer's confinement, though a monolayer's are those of the lone sheet. A crystal's have r²SCAN's shift from spin–orbit coupling, which nothing else has, and a glass's lie in the tails of its bands. Against 10 measured levels of dangling bonds at Si and SiC under SiO₂, HSE06 was 0.58 eV off on average (28% of the gap). That failed our check, as it did no better between like cases than predicting no change. On Si its +1/0 levels were on average 0.31 eV too low (28%), and its 0/−1 levels 0.13 eV too high (12%). On SiC those of a C adatom over a second-layer C, which may not be the measured centre, were 2.01 eV too high (62%). On the hollow site, which was tried afterwards, its +1/0 level was 0.43 eV too low (13%), and its 0/−1 level 0.92 eV too high (28%). Against 46 measured levels of main-group defects in bulk crystals, placed in the middle of such stacks' channels, HSE06 gave a value for 43, and was 0.13 eV off on average (7% of the gap). That missed our marks, but beat predicting no change between like cases. Against 24 measured levels of transition metals placed likewise, HSE06 was 0.18 eV off on average (13% of the gap). That passed our check. Against 9 measured levels in insulators, which are less surely assigned, HSE06 gave a value for 7, and was 0.54 eV off on average (8% of the insulator's calculated gap), mostly too low. That missed our marks, but beat predicting no change between like cases. Against 36 measured valence offsets at insulators, HSE06 was 0.73 eV off on average (36% of their size), mostly too low. That missed our marks, but beat predicting no change between like cases. HSE06's isotropic hyperfine couplings were a median of 22% from 9 measured ones. That missed our marks, but beat predicting no change between like cases."], "members": [{"member": "N in place of Si, 0.6 Å into the 4H-SiC from interface 2, the C face, (000-1), of 4H-SiC under SiO₂ (at Si28, which was bonded to four C)", "note": "In HSE06 these atoms have left their sites in the clean stack, by up to 2.4 Å: in charge +3 and +2, C14; in charge +1 and 0, N283 and C15; in charge −1, −2 and −3, N283 and C14. The energies and levels of such a charge include that rearrangement.", "HSE06": 1.47, "HISS": 1.21, "r²SCAN": 2.09}, {"member": "Ti in place of Si, 1.3 Å into the 4H-SiC from interface 2, the C face, (000-1), of 4H-SiC under SiO₂ (at Si28, which was bonded to four C)", "note": "In HSE06 these atoms have left their sites in the clean stack, by up to 2.1 Å: in charge +2, C14; in charge −2 and −3, O271. The energies and levels of such a charge include that rearrangement. In charge −2 the atoms ended in different forms in HSE06 and r²SCAN, so part of their difference is one of structure. A cell of twice the area moves HSE06's energy of charge −3 by -0.17 eV, so the values aren't converged to better than that.", "HSE06": 2.08, "HISS": 1.85, "r²SCAN": 2.41}], "agreement": {"margin": 0.05, "all methods": {"on_each_member's_sign": {"agree": 2, "disagree": 0}, "on_each_pair's_order": {"agree": 1, "disagree": 0}}, "HISS against HSE06": {"on_each_member's_sign": {"agree": 2, "disagree": 0}, "on_each_pair's_order": {"agree": 1, "disagree": 0}, "mean_difference": -0.245, "mean_absolute_difference_as_percent_of_the_mean_size": 13.8, "mean_absolute_difference_in_changes_between_members_as_percent_of_their_mean_size": 4.9}, "r²SCAN against HSE06": {"on_each_member's_sign": {"agree": 2, "disagree": 0}, "on_each_pair's_order": {"agree": 1, "disagree": 0}, "mean_difference": 0.475, "mean_absolute_difference_as_percent_of_the_mean_size": 26.8, "mean_absolute_difference_in_changes_between_members_as_percent_of_their_mean_size": 47.5}}}, {"quantity": "the level +1/−1, in eV over the valence edge of 4H-SiC", "methods_and_checks": ["Plane-wave PAW DFT, with waves that fade out about a cutoff of 510 eV and end at 561, the one k-point (¼, ¼, ¼) and 0.01 eV of Gaussian smearing. The meta-GGA r²SCAN and the screened hybrid HSE06 each relaxed all the atoms, at a fixed lattice. Each cell is a periodic stack of 200 to 350 atoms or so, and a charge's images are corrected for in a model of layered dielectrics. Each charge has the lowest form that a search found near that site with the charge kept at the defect. Where a level lies outside the stack's gap, one of its charges is only metastable, and may lie several eV over a form that gives its carrier to the bands. A layer's band edges are calculated apart, in the same functional on a k-mesh, and lined up by the potential at its inner atoms. They are the bulk material's, and lack a thin layer's confinement, though a monolayer's are those of the lone sheet. A crystal's have r²SCAN's shift from spin–orbit coupling, which nothing else has, and a glass's lie in the tails of its bands. Against 10 measured levels of dangling bonds at Si and SiC under SiO₂, HSE06 was 0.58 eV off on average (28% of the gap). That failed our check, as it did no better between like cases than predicting no change. On Si its +1/0 levels were on average 0.31 eV too low (28%), and its 0/−1 levels 0.13 eV too high (12%). On SiC those of a C adatom over a second-layer C, which may not be the measured centre, were 2.01 eV too high (62%). On the hollow site, which was tried afterwards, its +1/0 level was 0.43 eV too low (13%), and its 0/−1 level 0.92 eV too high (28%). Against 46 measured levels of main-group defects in bulk crystals, placed in the middle of such stacks' channels, HSE06 gave a value for 43, and was 0.13 eV off on average (7% of the gap). That missed our marks, but beat predicting no change between like cases. Against 24 measured levels of transition metals placed likewise, HSE06 was 0.18 eV off on average (13% of the gap). That passed our check. Against 9 measured levels in insulators, which are less surely assigned, HSE06 gave a value for 7, and was 0.54 eV off on average (8% of the insulator's calculated gap), mostly too low. That missed our marks, but beat predicting no change between like cases. Against 36 measured valence offsets at insulators, HSE06 was 0.73 eV off on average (36% of their size), mostly too low. That missed our marks, but beat predicting no change between like cases. HSE06's isotropic hyperfine couplings were a median of 22% from 9 measured ones. That missed our marks, but beat predicting no change between like cases."], "members": [{"member": "P in place of Si, 1.4 Å into the 4H-SiC from interface 2, the C face, (000-1), of 4H-SiC under SiO₂ (at Si28, which was bonded to four C)", "HSE06": 3.93, "HISS": 4.38, "TASK": 3.86}, {"member": "Sb in place of Si, 1.3 Å into the 4H-SiC from interface 2, the C face, (000-1), of 4H-SiC under SiO₂ (at Si28, which was bonded to four C)", "note": "In HSE06 these atoms have left their sites in the clean stack, by up to 1.6 Å: in charge −1, O271. The energies and levels of such a charge include that rearrangement. A cell of twice the area moves HSE06's energy of charge −1 by +0.21 eV, so the values aren't converged to better than that.", "HSE06": 2.29, "HISS": 2.67, "TASK": 1.9, "r²SCAN": 1.77}], "agreement": {"margin": 0.05, "HISS against HSE06": {"on_each_member's_sign": {"agree": 2, "disagree": 0}, "on_each_pair's_order": {"agree": 1, "disagree": 0}, "mean_difference": 0.415, "mean_absolute_difference_as_percent_of_the_mean_size": 13.3, "mean_absolute_difference_in_changes_between_members_as_percent_of_their_mean_size": 4.3}, "TASK against HSE06": {"on_each_member's_sign": {"agree": 2, "disagree": 0}, "on_each_pair's_order": {"agree": 1, "disagree": 0}, "mean_difference": -0.23, "mean_absolute_difference_as_percent_of_the_mean_size": 7.4, "mean_absolute_difference_in_changes_between_members_as_percent_of_their_mean_size": 19.5}}}]}